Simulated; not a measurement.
{"series": "Selective deposition: a molecule's loss from a layer of BuSH [butanethiol] on each surface, by heat", "what_changes": "the surface", "about": "These values are gathered from the members' own records, and the series may have further members that aren't given here. A pair of members is compared in the methods that have both. The methods disagree on it if two put it in opposite orders, each by more than any stated margin, and it's otherwise too close to tell if one is within that margin. Signs are counted likewise. A percentage is null where the mean size is within the margin. Agreement between methods doesn't show that they're right.", "quantities": [{"quantity": "the energy of the fastest reaction's top, from the reactants, in eV", "methods_and_checks": ["Each member is the first loss from one small, full layer, of a molecule from its better-held half (or of the nearest pairs, for a disulfide). A molecule's going back as it came is left out of the losses by heat. Which sorts were searched depends on what lies near those molecules, such as a proton of the face's, so a difference between members may be their packings' doing. A lower path, or another reaction altogether, may exist. Plane-wave PAW DFT on slabs in the DFT code. Learned potentials proposed the structures, r²SCAN+rVV10 converged them, and any other method is a single point on those. Energies have no zero-point terms. The fastest of the searched reactions is taken for each member, by transition-state theory at 250 °C and 10 Pa, so its sort can change along the series. No rate can exceed the gas's collisions with a site. A star marks what is bound to the surface, and an amorphous face is one small patch, whose sites may not be typical. A product can fall back until its by-product leaves, or until a further step uses it up, which is assumed to take a second. An H atom that splits off an arriving molecule on a metal is assumed not to return. This method's transition states missed our check against measurements: r²SCAN+rVV10 put 18 of 19, mostly of small molecules on silicon and metals, lower against the gas than experiments do, and was off by 0.38 eV on average (76% of their mean size, or 3.7 decades in a rate at 250 °C), and rev-vdW-DF2 by 0.30 eV (59%). A second check judged r²SCAN+rVV10's mean errors by pass marks that we fixed beforehand. Its measurements are mostly of small molecules, and its desorptions mostly of weakly bound ones, near 200 K. The 55 free-energy barriers to desorption from metals were 22% off, mostly too high, which passes, but is no better than guessing one value for all (rev-vdW-DF2 was 30% off, mostly too low, and misses). Without Au and Ag r²SCAN+rVV10's error is 32%, which would miss. The 31 on bare oxides and graphite were 18% off, which passes (rev-vdW-DF2 was 29% off, and misses). The 20 prefactors of desorption were 1.5 decades off, mostly too high, which only just passes, but is no better than guessing one value for all. The 16 free-energy barriers to a first reaction on metals were 26% off, mostly too low, which misses (rev-vdW-DF2 was 26% off, mostly too low, and misses). The 14 free-energy barriers to a layer's decomposition on metals were 51% off, mostly too high, which misses, and is no better than guessing one value for all (rev-vdW-DF2 was 50% off, and misses). The worst was four times too high, in a perfect layer that left its fragments no free site, and 3 more layers gave no value. The 10 chances that a precursor reacts at a collision were 4.2 decades off, too high in 8, which misses, and is no better than guessing one value for all (rev-vdW-DF2 was 4.0 decades off, too high in 8, and misses). About half of those references are our estimates from the dose that saturates a face, whereas the calculation is for its best site. The 12 chances that H₂ or CH₄ reacts at a collision with a metal were 1.6 decades off, too high in 12, which passes (rev-vdW-DF2 was 1.0 decades off, too high in 10, and passes). The 43 full layers' densities were 27% off, which misses. On metals the outcome was right for 42 of 43 molecules that react on heating, and 18 of 27 that leave whole, which misses. Another 5 of its slowest cases hadn't ended. No rate was checked for a precursor of Mo, Ru or Hf, on a native oxide, or for any precursor on a layer. These are calculated steps on ideal slabs, and no forecast of whether or where a film grows, even where the methods agree. A rule that we built on such steps called 22 of 50 published cases of selective deposition rightly (44%), where always saying “no selectivity” gets 25."], "members": [{"member": "Cu₂O(100) with 5.6 bridging OH per nm² (a model of copper's native oxide)", "note": "C₄H₉S* → C₄H₈ + SH*.", "r²SCAN+rVV10": 2.48, "rev-vdW-DF2": 2.46, "optB88-vdW": 2.52, "HSE06-D3(BJ)": 2.95}, {"member": "Mo(110), with half a layer of O in threefold hollows (2×1)", "note": "C₄H₉S* → C₄H₉* + S*. Its cell is the wider one. This scission counts as the fastest, as its top is crossed far more often than any other loss is completed. The layer is crowded, in that its weakest molecule gains 1.1 eV less than a lone one in r²SCAN+rVV10. Any one molecule's loss can relieve that, so a fast loss may only thin the layer. In C₄H₉S* → C₄H₉* + S* nothing was followed to the gas. Its products lie where the path ended, which may be far above their lowest places. So the molecule may decompose nearly as fast as it crosses that top.", "r²SCAN+rVV10": 1.01, "rev-vdW-DF2": 0.94, "optB88-vdW": 1.0}, {"member": "Ru(0001), with a quarter layer of O in hcp hollows (2×2)", "note": "C₄H₉S* → C₄H₉* + S*. Its top is the highest structure on the lowest way through all that DFT's search calculated, and may be no true saddle. Its cell is the wider one. This scission counts as the fastest, as its top is crossed far more often than any other loss is completed. The layer is crowded, in that its weakest molecule gains 0.9 eV less than a lone one in r²SCAN+rVV10. Any one molecule's loss can relieve that, so a fast loss may only thin the layer. In C₄H₉S* → C₄H₉* + S* nothing was followed to the gas. Its products were reached by no joined path, and may still lie far above their lowest places. So the molecule may decompose nearly as fast as it crosses that top. Some states of C₄H₉S* → C₄H₉* + S* were found at another of the layer's molecules than its first path, so the atoms that are listed for those may be a bystander's.", "r²SCAN+rVV10": 0.74, "rev-vdW-DF2": 0.75, "optB88-vdW": 0.71}, {"member": "Si(100)-(2×1), with one NH₂ and one H on each dimer, and every NH₂ on the same side of the row", "note": "C₄H₉S* → C₄H₈ + SH*.", "r²SCAN+rVV10": 2.61, "rev-vdW-DF2": 2.39, "optB88-vdW": 2.39, "HSE06-D3(BJ)": 2.76}, {"member": "W(110), with half a layer of O in threefold hollows (2×1)", "note": "C₄H₉S* → C₄H₉* + S*. Its product is only a shoulder just past the saddle, and no settled form of it was found. Its cell is the wider one. This scission counts as the fastest, as its top is crossed far more often than any other loss is completed. The layer is crowded, in that its weakest molecule gains 1.0 eV less than a lone one in r²SCAN+rVV10. Any one molecule's loss can relieve that, so a fast loss may only thin the layer. In C₄H₉S* → C₄H₉* + S* nothing was followed to the gas. Its products lie where the path ended, which may be far above their lowest places. So the molecule may decompose nearly as fast as it crosses that top. ", "r²SCAN+rVV10": 0.9, "rev-vdW-DF2": 0.95, "optB88-vdW": 0.92}, {"member": "a disordered RuO₂ layer on Ru(0001), with 3.8 OH per nm² (a model of ruthenium's native oxide)", "note": "C₄H₉S* → C₄H₈ + S* + H*. The layer is crowded, in that its weakest molecule gains 0.7 eV less than a lone one in r²SCAN+rVV10. Any one molecule's loss can relieve that, so a fast loss may only thin the layer. In C₄H₉S* → C₄H₉* + S* nothing was followed to the gas. Its products lie where the path ended, which may be far above their lowest places. So the molecule may decompose nearly as fast as it crosses that top.", "r²SCAN+rVV10": 1.6, "rev-vdW-DF2": 1.68, "optB88-vdW": 1.65}, {"member": "aminated monoclinic HfO₂(001), with 3.8 bridging NH₂ and 3.8 bridging OH per nm²", "note": "C₄H₉S* + H* → BuSH. In r²SCAN+rVV10 its products lie 0.74 eV above that top, which can matter more to its rate.", "r²SCAN+rVV10": 1.1, "rev-vdW-DF2": 0.97, "optB88-vdW": 0.93, "HSE06-D3(BJ)": 1.25, "ωB97M-V": 1.28}, {"member": "amorphous HfO₂ with 6.7 F per nm²", "note": "C₄H₉S* → C₄H₈ + S* + H*. The layer is crowded, in that its weakest molecule gains 0.7 eV less than a lone one in r²SCAN+rVV10. Any one molecule's loss can relieve that, so a fast loss may only thin the layer.", "r²SCAN+rVV10": 2.31, "rev-vdW-DF2": 2.18, "optB88-vdW": 2.21, "HSE06-D3(BJ)": 2.44, "ωB97M-V": 2.7}, {"member": "amorphous InGaZnO₄ with 6.9 OH per nm²", "note": "C₄H₉S* + H* → BuSH. In r²SCAN+rVV10 its products lie 0.80 eV above that top, which can matter more to its rate. The step C₄H₉S* + H* → BuSH uses up a cell's 2 remaining acidic H, so by itself it can take at most 2 of its 6 molecules, and only thins the layer. The layer is crowded, in that its weakest molecule gains 0.8 eV less than a lone one in r²SCAN+rVV10. Any one molecule's loss can relieve that, so a fast loss may only thin the layer.", "r²SCAN+rVV10": 1.24, "rev-vdW-DF2": 1.13, "optB88-vdW": 1.14, "HSE06-D3(BJ)": 1.42}, {"member": "amorphous MoO₃ with 4.1 OH per nm² (a model of molybdenum's native oxide)", "note": "C₄H₉S* → C₄H₈ + SH*. D3's coefficients for Mo switch near these structures, by a step of about 0.18 eV for each such atom, so HSE06-D3(BJ)'s values are less sure. The layer is crowded, in that its weakest molecule gains up to 0.3 eV less than a lone one in r²SCAN+rVV10. Any one molecule's loss can relieve that, so a fast loss may only thin the layer. ", "r²SCAN+rVV10": 2.08, "rev-vdW-DF2": 2.04, "optB88-vdW": 2.09, "HSE06-D3(BJ)": 2.16}, {"member": "amorphous Ta₂O₅ with 4.7 OH per nm²", "note": "C₄H₉S* → C₄H₈ + S* + H*.", "r²SCAN+rVV10": 1.94, "rev-vdW-DF2": 1.82, "optB88-vdW": 1.84, "HSE06-D3(BJ)": 2.09, "ωB97M-V": 2.25}, {"member": "amorphous TiO₂ with 4.1 OH per nm²", "note": "C₄H₉S* + H* → BuSH. A stretch of its way has no located saddle, and a higher one may lie there. The step C₄H₉S* + H* → BuSH uses up a cell's 2 remaining acidic H, so by itself it can take at most 2 of its 4 molecules, and only thins the layer. The layer is crowded, in that its weakest molecule gains 0.3 eV less than a lone one in r²SCAN+rVV10. Any one molecule's loss can relieve that, so a fast loss may only thin the layer.", "r²SCAN+rVV10": 0.85, "rev-vdW-DF2": 0.78, "optB88-vdW": 0.9, "HSE06-D3(BJ)": 0.93, "ωB97M-V": 1.07}, {"member": "amorphous WO₃ with 4.1 OH per nm² (a model of tungsten's native oxide)", "note": "C₄H₉S* → C₄H₈ + S* + H*. D3's coefficients for W switch near these structures, by a step of about 0.13 eV for each such atom, so HSE06-D3(BJ)'s values are less sure. The layer is crowded, in that its weakest molecule gains 0.5 eV less than a lone one in r²SCAN+rVV10. Any one molecule's loss can relieve that, so a fast loss may only thin the layer.", "r²SCAN+rVV10": 1.79, "rev-vdW-DF2": 1.67, "optB88-vdW": 1.7, "HSE06-D3(BJ)": 2.0, "ωB97M-V": 2.23}, {"member": "bare C54-TiSi₂(001)", "note": "C₄H₉S* → C₄H₉* + S*. This scission counts as the fastest, as its top is crossed far more often than any other loss is completed. The layer is crowded, in that its weakest molecule gains 0.7 eV less than a lone one in r²SCAN+rVV10. Any one molecule's loss can relieve that, so a fast loss may only thin the layer. In C₄H₉S* → C₄H₉* + S* nothing was followed to the gas. Its products were reached by no joined path, and may still lie far above their lowest places. So the molecule may decompose nearly as fast as it crosses that top.", "r²SCAN+rVV10": 0.97, "rev-vdW-DF2": 1.0, "optB88-vdW": 0.97}, {"member": "bare Co(0001)", "note": "C₄H₉S* → C₄H₉* + S*. Its cell is the wider one. This scission counts as the fastest, as its top is crossed far more often than any other loss is completed. In C₄H₉S* → C₄H₉* + S* nothing was followed to the gas. Its products lie where the path ended, which may be far above their lowest places. So the molecule may decompose nearly as fast as it crosses that top.", "r²SCAN+rVV10": 0.97, "rev-vdW-DF2": 0.92, "optB88-vdW": 0.9}, {"member": "bare CoSi₂(111), ending in a Si–Co–Si trilayer", "note": "C₄H₉S* → C₄H₉* + S*. The layer is crowded, in that its weakest molecule gains 0.6 eV less than a lone one in r²SCAN+rVV10. Any one molecule's loss can relieve that, so a fast loss may only thin the layer. In C₄H₉S* → C₄H₉* + S* nothing was followed to the gas. Its products lie where the path ended, which may be far above their lowest places. So the molecule may decompose nearly as fast as it crosses that top.", "r²SCAN+rVV10": 1.59, "rev-vdW-DF2": 1.39, "optB88-vdW": 1.34}, {"member": "bare Cu(100)", "note": "C₄H₉S* → C₄H₉* + S*. This scission counts as the fastest, as its top is crossed far more often than any other loss is completed. The layer is crowded, in that its weakest molecule gains 0.6 eV less than a lone one in r²SCAN+rVV10. Any one molecule's loss can relieve that, so a fast loss may only thin the layer. In C₄H₉S* → C₄H₉* + S* nothing was followed to the gas. Its products were reached by no joined path, and may still lie far above their lowest places. So the molecule may decompose nearly as fast as it crosses that top.", "r²SCAN+rVV10": 0.79}, {"member": "bare Cu(110)", "note": "C₄H₉S* → C₄H₉* + S*. This scission counts as the fastest, as its top is crossed far more often than any other loss is completed. In C₄H₉S* → C₄H₉* + S* nothing was followed to the gas. Its products were reached by no joined path, and may still lie far above their lowest places. So the molecule may decompose nearly as fast as it crosses that top. In the products of C₄H₉S* → C₄H₉* + S* one of the face's Cu atoms has moved 2.1 Å from its site, which their energy includes.", "r²SCAN+rVV10": 0.99, "rev-vdW-DF2": 1.16, "optB88-vdW": 1.18}, {"member": "bare Cu(111)", "note": "C₄H₉S* → C₄H₉* + S*. Its cell is the wider one. This scission counts as the fastest, as its top is crossed far more often than any other loss is completed. In C₄H₉S* → C₄H₉* + S* nothing was followed to the gas. Its products lie where the path ended, which may be far above their lowest places. So the molecule may decompose nearly as fast as it crosses that top.", "r²SCAN+rVV10": 1.55, "rev-vdW-DF2": 1.43, "optB88-vdW": 1.41}, {"member": "bare Ir(111)", "note": "C₄H₉S* → C₄H₉* + S*. Its cell is the wider one. The layer is crowded, in that its weakest molecule gains 1.0 eV less than a lone one in r²SCAN+rVV10. Any one molecule's loss can relieve that, so a fast loss may only thin the layer. In C₄H₉S* → C₄H₉* + S* nothing was followed to the gas. Its products lie where the path ended, which may be far above their lowest places. So the molecule may decompose nearly as fast as it crosses that top.", "r²SCAN+rVV10": 0.66, "rev-vdW-DF2": 0.66, "optB88-vdW": 0.7}, {"member": "bare NiAl(110)", "note": "C₄H₉S* → C₄H₉* + S*. In C₄H₉S* → C₄H₉* + S* nothing was followed to the gas. Its products lie where the path ended, which may be far above their lowest places. So the molecule may decompose nearly as fast as it crosses that top.", "r²SCAN+rVV10": 1.06, "rev-vdW-DF2": 0.94, "optB88-vdW": 0.95}, {"member": "bare NiSi(010), in the setting Pnma, whose b is the shortest axis", "note": "C₄H₉S* → C₄H₉* + S*. Another proposed path, which might be lower, came to nothing in DFT. This scission counts as the fastest, as its top is crossed far more often than any other loss is completed. The layer is crowded, in that its weakest molecule gains 1.0 eV less than a lone one in r²SCAN+rVV10. Any one molecule's loss can relieve that, so a fast loss may only thin the layer. In C₄H₉S* → C₄H₉* + S* nothing was followed to the gas. Its products were reached by no joined path, and may still lie far above their lowest places. So the molecule may decompose nearly as fast as it crosses that top.", "r²SCAN+rVV10": 0.52, "rev-vdW-DF2": 0.52, "optB88-vdW": 0.45}, {"member": "bare Pt(111)", "note": "C₄H₉S* → C₄H₉* + S*. Its cell is the wider one. The layer is crowded, in that its weakest molecule gains 1.0 eV less than a lone one in r²SCAN+rVV10. Any one molecule's loss can relieve that, so a fast loss may only thin the layer. In C₄H₉S* → C₄H₉* + S* nothing was followed to the gas. Its products lie where the path ended, which may be far above their lowest places. So the molecule may decompose nearly as fast as it crosses that top.", "r²SCAN+rVV10": 0.74, "rev-vdW-DF2": 0.71, "optB88-vdW": 0.76}, {"member": "bare Rh(111)", "note": "C₄H₉S* → C₄H₉* + S*. Its top is the highest structure on the lowest way through all that DFT's search calculated, and may be no true saddle. This scission counts as the fastest, as its top is crossed far more often than any other loss is completed. The layer is crowded, in that its weakest molecule gains 1.4 eV less than a lone one in r²SCAN+rVV10. Any one molecule's loss can relieve that, so a fast loss may only thin the layer. In C₄H₉S* → C₄H₉* + S* nothing was followed to the gas. Its products were reached by no joined path, and may still lie far above their lowest places. So the molecule may decompose nearly as fast as it crosses that top. ", "r²SCAN+rVV10": 1.12, "rev-vdW-DF2": 1.24, "optB88-vdW": 1.2}, {"member": "bare Ru(0001)", "note": "C₄H₉S* → C₄H₉* + S*. Its cell is the wider one. The layer is crowded, in that its weakest molecule gains 1.0 eV less than a lone one in r²SCAN+rVV10. Any one molecule's loss can relieve that, so a fast loss may only thin the layer. In C₄H₉S* → C₄H₉* + S* nothing was followed to the gas. Its products were reached by no joined path, and may still lie far above their lowest places. So the molecule may decompose nearly as fast as it crosses that top. Some states of C₄H₉S* → C₄H₈ + SH* were found at another of the layer's molecules than its first path, so the atoms that are listed for those may be a bystander's.", "r²SCAN+rVV10": 0.73, "rev-vdW-DF2": 0.67, "optB88-vdW": 0.7}, {"member": "bare Ru(10-10)", "note": "C₄H₉S* → C₄H₉* + S*. A stretch of its way has no located saddle, and a higher one may lie there. One of its bonds parts where no saddle was located, so its saddle is that of another stage. The layer is crowded, in that its weakest molecule gains 1.6 eV less than a lone one in r²SCAN+rVV10. Any one molecule's loss can relieve that, so a fast loss may only thin the layer. In C₄H₉S* → C₄H₉* + S* nothing was followed to the gas. Its products lie where the path ended, which may be far above their lowest places. So the molecule may decompose nearly as fast as it crosses that top.", "r²SCAN+rVV10": 0.83, "rev-vdW-DF2": 0.73, "optB88-vdW": 0.68}, {"member": "bare Ta(110)", "note": "C₄H₉S* → C₄H₉* + S*. The layer is crowded, in that its weakest molecule gains 1.6 eV less than a lone one in r²SCAN+rVV10. Any one molecule's loss can relieve that, so a fast loss may only thin the layer. In C₄H₉S* → C₄H₉* + S* nothing was followed to the gas. Its products lie where the path ended, which may be far above their lowest places. So the molecule may decompose nearly as fast as it crosses that top.", "r²SCAN+rVV10": 0.3, "rev-vdW-DF2": 0.26, "optB88-vdW": 0.28}, {"member": "bare TiC(100)", "note": "C₄H₉S* → C₄H₉* + S*. This scission counts as the fastest, as its top is crossed far more often than any other loss is completed. The layer is crowded, in that its weakest molecule gains 0.4 eV less than a lone one in r²SCAN+rVV10. Any one molecule's loss can relieve that, so a fast loss may only thin the layer. In C₄H₉S* → C₄H₉* + S* nothing was followed to the gas. Its products lie where the path ended, which may be far above their lowest places. So the molecule may decompose nearly as fast as it crosses that top. ", "r²SCAN+rVV10": 0.72, "rev-vdW-DF2": 0.7, "optB88-vdW": 0.65}, {"member": "bare amorphous HfO₂", "note": "C₄H₉S* → C₄H₈ + S* + H*.", "r²SCAN+rVV10": 2.44, "rev-vdW-DF2": 2.31, "optB88-vdW": 2.31, "HSE06-D3(BJ)": 2.66, "ωB97M-V": 2.83}, {"member": "dried amorphous SiO₂, with strained, exposed Si and 1.4 free OH per nm²", "note": "C₄H₉S* → C₄H₈ + SH*.", "r²SCAN+rVV10": 2.45, "rev-vdW-DF2": 2.29, "optB88-vdW": 2.31, "HSE06-D3(BJ)": 2.52, "ωB97M-V": 2.58}, {"member": "hydroxylated hexagonal La₂O₃(0001), with 10.0 OH per nm²", "note": "C₄H₉S* + H* → BuSH. In r²SCAN+rVV10 its products lie 0.78 eV above that top, which can matter more to its rate. The layer is crowded, in that its weakest molecule gains 0.5 eV less than a lone one in r²SCAN+rVV10. Any one molecule's loss can relieve that, so a fast loss may only thin the layer.", "r²SCAN+rVV10": 0.8, "rev-vdW-DF2": 0.69, "optB88-vdW": 0.67, "HSE06-D3(BJ)": 0.93, "ωB97M-V": 0.99}, {"member": "hydroxylated monoclinic HfO₂(-111), with 2.3 terminal OH and 2.3 bridging OH per nm²", "note": "C₄H₉S* + H* → BuSH. Its saddle is very loose, or another motion's. In r²SCAN+rVV10 its products lie 1.06 eV above that top, which can matter more to its rate. The step C₄H₉S* + H* → BuSH uses up a cell's 1 remaining acidic H, so by itself it can take at most 1 of its 5 molecules, and only thins the layer. The layer is crowded, in that its weakest molecule gains 0.5 eV less than a lone one in r²SCAN+rVV10. Any one molecule's loss can relieve that, so a fast loss may only thin the layer.", "r²SCAN+rVV10": 0.88, "rev-vdW-DF2": 0.78, "optB88-vdW": 0.75, "HSE06-D3(BJ)": 0.94, "ωB97M-V": 0.92}, {"member": "hydroxylated monoclinic ZrO₂(-111), with 4.5 bridging OH per nm²", "note": "C₄H₉S* + H* → BuSH. In r²SCAN+rVV10 its products lie 1.06 eV above that top, which can matter more to its rate. The step C₄H₉S* + H* → BuSH uses up a cell's 2 remaining acidic H, so by itself it can take at most 2 of its 4 molecules, and only thins the layer. The layer is crowded, in that its weakest molecule gains 0.4 eV less than a lone one in r²SCAN+rVV10. Any one molecule's loss can relieve that, so a fast loss may only thin the layer.", "r²SCAN+rVV10": 0.94, "rev-vdW-DF2": 0.87, "optB88-vdW": 0.86, "HSE06-D3(BJ)": 1.08, "ωB97M-V": 1.1}, {"member": "hydroxylated wurtzite ZnO(0001), with 5.6 bridging OH per nm²", "note": "C₄H₉S* → C₄H₈ + SH*. Its cell is the wider one.", "r²SCAN+rVV10": 2.81, "rev-vdW-DF2": 2.72, "optB88-vdW": 2.75, "HSE06-D3(BJ)": 2.94, "ωB97M-V": 3.04}, {"member": "wurtzite CoO(0001) with 5.7 bridging OH per nm² (a model of cobalt's native oxide)", "note": "C₄H₉S* → C₄H₈ + SH*. On the cobalt oxide, rev-vdW-DF2 and optB88-vdW nearly close the slab's gap (to 0.1 and 0.2 eV, against 0.9 in r²SCAN+rVV10 and 2.6 in HSE06-D3(BJ)), so their values there deserve less trust. For two layers' loss by heat they put the products 0.4 to 1.1 eV (18 to 36%) below r²SCAN+rVV10's, where HSE06-D3(BJ) put them 0.3 eV above.", "r²SCAN+rVV10": 2.06, "rev-vdW-DF2": 1.9, "optB88-vdW": 1.92, "HSE06-D3(BJ)": 2.55}]}, {"quantity": "the fastest reaction's effective free-energy barrier G at 250 °C, in eV, such that its rate for a site is (kT/h) exp(−G/kT)"}]}